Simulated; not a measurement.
{"formula": "W2B", "space_group": "I4/mcm", "property": "surface energy and work function", "of": {"face": "(0 0 1)", "termination": "half a plane of B, with 2 W at 1.19 Å beneath it as cut"}, "method": {"name": "r²SCAN on a slab", "program": "dft", "known_error": "In our r²SCAN tests, work functions were 0.2 eV too low on average and up to 0.7 (37 faces of 16 crystals), and five elements' mean surface energies within 21% of measurement; compounds' are untested."}, "notes": ["The surface stress is rough: in our test on one face of a metal, it went from 0.8 to 1.9 N/m with the mesh and the thickness.", "The cut leaves half of one plane on each side, and a face that ends in a whole plane can have very different values.", "The cut breaks 38.8 W–W (2.69 to 3.04 Å), 25.9 W–B (2.38 Å) and 6.5 B–B (2.38 Å) bonds per nm², for the two new faces together.", "The slab is bare and stoichiometric. A learned potential (PET-OMat) chose its cut and starting positions, from which r²SCAN relaxed it. A reconstruction may have been missed, and no other thickness was tried.", "The values leave out spin–orbit coupling."], "structure": {"cell": {"a": 5.561, "c": 4.758}, "sites": [["W", "8h", 0.1699, 0.6699, 0], ["B", "4a", 0, 0, 0.25]], "relaxed_in": "r²SCAN", "starting_structure": "a measured one from the Crystallography Open Database", "slab": {"atoms": 60, "thickness_A": 11.9, "surface_cell": {"a": 5.56, "b": 11.12, "gamma": 90.0}}}, "values": {"surface_energy_J_per_m2": 3.18, "work_function_eV": 5.02, "tensile_surface_stress_averaged_over_directions_N_per_m": 2.7, "outer_atoms_move_out_from_slab_middle_A": {"B": -0.47}}, "ground_state": {"method": "r²SCAN", "program": "dft", "energy_above_hull_meV_per_atom": 0, "magnetic_order": "none"}, "notes_on_the_results": {"notes": ["Another cut of this face gives 3.22 J/m², as the mean of its two sides."]}, "run_times": {"this_property": ["The learned potential PET-OMat, screening and relaxations of candidate slabs, 3 runs (at most 112 atoms): from 57 s (1 face) to 3.0 min (13 faces) on 16 vCPUs (Intel Xeon), summing to 4.9 min.", "r²SCAN relaxation in a fixed cell, 5 runs (cell with vacuum): from 70 s (24 atoms, 64 k-points, 5 steps) to 18 min (60 atoms, 28 k-points, 13 steps) on 16 vCPUs, summing to 33 min.", "r²SCAN single point, 7 runs: from 25 s (12 atoms, 1,400 k-points) to 2.1 min (60 atoms, 50 k-points, cell with vacuum) on 16 vCPUs, summing to 6.2 min.", "r²SCAN single point, 3 runs (6 atoms): from 24 s (2,448 k-points) to 29 s (2,800 k-points) on 4 vCPUs (AMD EPYC), summing to 78 s.", "Together these used 12 vCPU-hours.", "These runs were for 5 cuts of its faces together."]}}